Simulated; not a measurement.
{"formula": "YNiO3", "space_group": "Pnma", "property": "vacancy", "of": {"defect": "Ni vacancy", "charge": 0}, "method": {"name": "r²SCAN+U (U = 2.4 eV on Ni) supercell, relaxed in a fixed cell", "program": "dft"}, "notes": ["The remaining notes are on the crystal's structure and ground state.", "r²SCAN+U can choose the wrong magnetic order, or give one to a crystal that really has none."], "caution": "The crystal's structure or ground state is in some doubt; see the notes after the results.", "structure": {"cell": {"a": 5.532, "b": 7.405, "c": 5.182}, "sites": [["Y", "4c", 0.0742, 0.25, 0.4807], ["Ni", "4a", 0, 0, 0], ["O", "4c", 0.4717, 0.25, 0.5997], ["O", "8d", 0.1953, 0.5501, 0.6966]], "relaxed_in": "r²SCAN+U (U = 2.4 eV on Ni)", "starting_structure": "a calculated one from the Materials Project"}, "values": {"formation_energy_with_its_atom_put_in_its_element_eV": null, "element_as": null, "change_of_net_moment_muB": null}, "ground_state": {"method": "r²SCAN+U", "program": "dft", "energy_above_hull_meV_per_atom": 0, "magnetic_order": "ferromagnetic"}, "notes_on_the_results": {"notes": ["Its energy isn't settled. It changes the moments of atoms over 5.0 Å away by up to 0.4 μB, so the supercell has left the crystal's magnetic state. In a supercell of 80 atoms that repeats every 10.4 Å, the calculation gave 4.07 eV for the vacancy, against Ni's fitted energy. The vacancy is set against the supercell relaxed without it, which lies 0.19 eV under the undistorted crystal. The cell's net moment changed by −4.00 μB. A lone vacancy's energy in this crystal may be very different, so nothing here counts as a value. A learned potential (PET-OMat) gave DFT its first guess.", "The remaining notes are on the crystal's structure and ground state.", "The crystal comes out as a metal with its U, which suits insulators: a U favours moments, and an order of charges or orbitals that would open a gap can be missed."]}, "run_times": {"this_property": ["The learned potential PET-OMat, relaxations of a supercell with a vacancy (79 atoms, 1 defect position): 44 s on 16 vCPUs (Intel Xeon).", "r²SCAN+U relaxation in a fixed cell, 2 runs (3×3×3 k-mesh, spin-polarised): 2.2 min (80 atoms, 8 steps) and 3.4 min (79 atoms, 9 steps) on 16 vCPUs (AMD EPYC).", "r²SCAN+U single point, 4 runs (spin-polarised): from 35 s (20 atoms, 768 k-points) to 8.8 min (79 atoms, 192 k-points) on 16 vCPUs (AMD EPYC), summing to 17 min.", "r²SCAN+U single point (20 atoms, 108 k-points, spin-polarised): 27 s on 4 vCPUs (AMD EPYC).", "Together these used 6.4 vCPU-hours.", "Its runs, timed or not, include those on the perfect crystal, but not any shared ones behind its element's energy."]}}